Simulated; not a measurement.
{"property": "formation energy and charge levels of a defect in a 2D semiconductor or insulator", "host": "monolayer MoSe₂ (2H)", "formula": "MoSe2", "defect": "an adatom of Mn", "symbol": "Mn_ad", "series": ["Adatoms on monolayer MoSe₂, with what is put in changing", "Monolayers with Mn as an adatom, with the host changing"], "method": "Plane-wave PAW DFT in our DFT code, on a free-standing monolayer that repeats only in its plane, with no symmetry and no vibrations. r²SCAN+rVV10 made 115 rough relaxations in a cell of 48 sites at one k-point, from different sites, remade bonds, random moves and net spins, and from the lowest neutral shapes among 120 relaxations in a learned potential. The search had no starts from the learned potential PET-MAD. In 3,051 other cases its starts gave a neutral form over 0.1 eV (4% of a typical gap) below the other first starts' in 1.0%, and such a form of another defect in 2.4%. That test covered only neutral states. r²SCAN+rVV10 relaxed the lowest few at each charge in the main cell of 108 sites at Γ, and HSE06, which has no dispersion here, relaxed the lowest few of those, and each charge's shape at the next. r²SCAN+rVV10 also tried HSE06's lowest. rev-vdW-DF2 relaxed only r²SCAN+rVV10's lowest, or failing that HSE06's. Each of these three functionals has its own lattice, which is held. Forces were brought under 0.025 eV/Å. The charges from −2 to +2 were tried. The screened hybrid is a single point on HSE06's structure. It is r²SCAN with a share of exact exchange that follows the sheet's calculated screening, from 6% at short range to 100% at long range. Spin–orbit coupling is only in the values that name it, which are single points with any moment along the normal. Each listed charge's lowest state in the main cell was tested by our DFT code's search for lower electronic states. A charged cell is corrected to a lone defect by our own form of the dielectric-slab correction (after Komsa and others, Phys. Rev. X 4, 031044), with r²SCAN+rVV10's static polarisabilities and the far atoms' potentials.", "lab_check_and_known_error": "This kind missed its lab check for levels, sites and ionisation energies, and passed it for the type of doping. The levels were measured by tunnelling in Mo and W dichalcogenides on substrates, while these sheets are free, and are themselves uncertain by 0.1 to 0.35 eV. With spin–orbit shifts added, HSE06's one-electron levels missed 21 measured depths by 0.30 eV on average (14% of the gap, against a mark of 10%), mostly by being shallower, and ordered 87% of clearly different pairs rightly. Its charge transition levels missed 12 by 0.29 eV (15%), the screened hybrid's by 0.27 (14%), and both ordered only 55% rightly. HSE06 had the measured type of doping in 24 of 26 cases, and the site, shape or spin in 10 of 14, some of them measured on thicker crystals, and two hosts' ionisation energies missed by 3% on average. Before doubtful measurements were set aside those were 25 of 29, 10 of 15 and, for three hosts, 6%. No formation energy was checked against a measurement. In r²SCAN+rVV10, and mostly in Mo and W dichalcogenides, a cell about twice as large moved formation energies and levels by 0.02 eV on average (under 1% of the mean energy or gap), though a shallow carrier's can move by 0.2. In that functional VASP repeated 49 formation energies to 0.02 eV on average (0.7% of their mean size), and 99 levels to under 0.01 eV (0.3% of the gap). In 59 cases from across this kind, a search with three times the starts found an HSE06 state that was over 0.1 eV lower (4% of a typical gap) at 10 of 195 charges, by up to 0.85 eV, though at none in a Mo or W dichalcogenide.", "definitions": "A defect counts as named while its guests stay near their sites and no other atom leaves its own by most of a bond. Other defects of the same atoms, such as swaps, weren't searched in full. Charge transition levels are thermodynamic, between the lowest shapes and spins found at each charge, and include the weakly screened energy of charging a sheet in vacuum. Of the band gaps, only the screened hybrid's and G₀W₀'s have that energy too, so a level just beyond another method's edge (a negative depth) can be inside a free sheet's gap. The screened hybrid's depths can be a few tenths of an eV too large, as its gap is mostly wider than G₀W₀'s and lacks spin–orbit coupling. A substrate or a dielectric would narrow the gap, and make donors and acceptors shallower. A carrier spreads over the cell if its mean weight on the outer half of the atoms is over 60% of that on all. A charge that is only such a carrier isn't counted, and a method that doesn't hold a charge has no value for its levels. A defect that is positive at mid-gap acts as a donor, and one that is negative as an acceptor, while a neutral one may still be a deep trap. There two charges are given where a level lies within 0.1 eV, and a neutral defect's spread carrier counts as given up. The screening length is 2π times the in-plane polarisability. One-electron levels are Kohn–Sham eigenvalues above that method's valence band, aligned by the far atoms with no charge correction. They're among the ten bands on either side of the last filled one, less those that spread over the cell. Without spin or spin–orbit coupling each holds two electrons. HSE06's solid reservoirs have r²SCAN+rVV10's cells, which are scaled to its own minimum unless they hold layers, chains or molecules. In a limit that is rich in one of the host's elements, the monolayer sets the other's, and no further compound is considered. A method in which the monolayer is unstable against its elements has no such limits. Heights count from the bent sheet, and nearest atoms are in Å from the defect's middle, with z along the normal. Moments are Hirshfeld's. A small v is a vacancy.", "notes": ["The functionals differ over magnetic metals, and HSE06 suits them least, so formation energies from metallic Mn are less sure, though the levels don't rest on that. In HSE06, r²SCAN+rVV10 and rev-vdW-DF2 that metal has 4.0, 2.8 and 0.5 μB, and a cohesion of 2.3, 3.3 and 4.0 eV an atom.", "Mn_ad(0) has opposed moments in HSE06, which favours them, so it may be a broken-symmetry stand-in for the true spin state. Its largest moment is 5.4 μB there, and 5.3 in r²SCAN+rVV10.", "Mn_ad(-1) is counted, in r²SCAN+rVV10 and the runs that start from it, with a net spin of 4 μB.", "Mn_ad(-1) has another spin within 0.05 eV in HSE06, so its spin is undecided.", "Mn_ad(-1) has opposed moments in HSE06, which favours them, so it may be a broken-symmetry stand-in for the true spin state. Its largest moment is 5.4 μB there, and 5.2 in r²SCAN+rVV10.", "Mn_ad(-1) ended with another shape in rev-vdW-DF2 than it started with.", "At the charge -2, HSE06 didn't hold a further electron at the defect.", "In the screened hybrid the charge -1 is stable over less than 0.15 eV, which is within the method's error."], "host_values": {"lattice_constants_Å": {"HSE06": [3.281], "r²SCAN+rVV10": [3.304], "rev-vdW-DF2": [3.304]}, "bonds_in_HSE06_Å": {"Mo–Se": [2.51]}, "band_gap_eV": {"HSE06": 1.98, "screened hybrid": 2.44, "r²SCAN+rVV10": 1.57, "rev-vdW-DF2": 1.49, "r²SCAN+rVV10 with spin–orbit coupling": 1.46, "G₀W₀ from r²SCAN, on HSE06's structure": 2.18}, "valence_band_from_the_vacuum_eV": {"HSE06": -5.72, "screened hybrid": -5.99, "r²SCAN+rVV10": -5.58, "rev-vdW-DF2": -5.53, "r²SCAN+rVV10 with spin–orbit coupling": -5.48}, "static_screening_length_in_r²SCAN+rVV10_Å": 49.5, "carriers_trapped_by_the_perfect_sheet": {"about": "In the same cells and methods, the sheet with no defect was searched for a pair of holes or of electrons that traps itself, from joined atoms and broken bonds, and in HSE06 for a single carrier, from a few distortions. A positive depth means that they are lower trapped than in the band, and a negative one that the state is metastable. No barrier to trapping was calculated, and none of this was checked against a measurement.", "states": [{"carriers": "an electron", "structure_in_HSE06": "No bond is made or broken. The largest moment is 0.53 μB, on Mo.", "transition": "(0/-1)", "below_the_conduction_band_eV": {"HSE06": -0.29, "screened hybrid": -0.07}}]}, "formation_energy_eV_per_formula_unit": {"HSE06": -2.31, "r²SCAN+rVV10": -2.05, "rev-vdW-DF2": -1.85}}, "formation_energy_when_neutral_eV": {"from α-Mn": {"HSE06": 1.96, "r²SCAN+rVV10": 2.41, "rev-vdW-DF2": 3.27}}, "energy_released_as_the_free_neutral_atom_joins_the_sheet_eV": {"HSE06": 0.29, "r²SCAN+rVV10": 0.92, "rev-vdW-DF2": 0.74}, "charge_with_the_Fermi_level_at_mid_gap": {"HSE06": "+1", "screened hybrid": "+1", "r²SCAN+rVV10": "+1", "rev-vdW-DF2": "+1 or 0"}, "charges_stable_within_the_gap": {"HSE06": [1, 0], "screened hybrid": [1, 0, -1]}, "charge_transition_levels": [{"transition": "(+2/+1)", "from_the_vacuum_eV": {"HSE06": -6.17, "screened hybrid": -6.23, "r²SCAN+rVV10": -6.18, "rev-vdW-DF2": -6.02, "r²SCAN+rVV10 with spin–orbit coupling": -6.18}, "above_the_valence_band_eV": {"HSE06": -0.45, "screened hybrid": -0.24, "r²SCAN+rVV10": -0.6, "rev-vdW-DF2": -0.48, "r²SCAN+rVV10 with spin–orbit coupling": -0.7}, "below_the_conduction_band_eV": {"HSE06": 2.43, "screened hybrid": 2.68, "r²SCAN+rVV10": 2.17, "rev-vdW-DF2": 1.98, "r²SCAN+rVV10 with spin–orbit coupling": 2.16}}, {"transition": "(+1/0)", "from_the_vacuum_eV": {"HSE06": -4.41, "screened hybrid": -4.39, "r²SCAN+rVV10": -4.47, "rev-vdW-DF2": -4.71, "r²SCAN+rVV10 with spin–orbit coupling": -4.46}, "above_the_valence_band_eV": {"HSE06": 1.31, "screened hybrid": 1.6, "r²SCAN+rVV10": 1.11, "rev-vdW-DF2": 0.83, "r²SCAN+rVV10 with spin–orbit coupling": 1.02}, "below_the_conduction_band_eV": {"HSE06": 0.67, "screened hybrid": 0.84, "r²SCAN+rVV10": 0.46, "rev-vdW-DF2": 0.67, "r²SCAN+rVV10 with spin–orbit coupling": 0.45}}, {"transition": "(0/-1)", "from_the_vacuum_eV": {"HSE06": -3.61, "screened hybrid": -3.62, "r²SCAN+rVV10": -3.72, "rev-vdW-DF2": -3.86, "r²SCAN+rVV10 with spin–orbit coupling": -3.72}, "above_the_valence_band_eV": {"HSE06": 2.11, "screened hybrid": 2.36, "r²SCAN+rVV10": 1.86, "rev-vdW-DF2": 1.67, "r²SCAN+rVV10 with spin–orbit coupling": 1.76}, "below_the_conduction_band_eV": {"HSE06": -0.13, "screened hybrid": 0.08, "r²SCAN+rVV10": -0.29, "rev-vdW-DF2": -0.18, "r²SCAN+rVV10 with spin–orbit coupling": -0.3}, "notes_on_the_results": {"caution": ["In HSE06 and the screened hybrid the perfect sheet's own level for trapped electrons is deeper than this one or within 0.2 eV of it, so in this step the defect holds them little better, if at all. At the charge -1, r²SCAN+rVV10 has another shape or spin than HSE06, and rev-vdW-DF2 starts from that."]}}], "agreement_of_the_methods": "HSE06, r²SCAN+rVV10 and rev-vdW-DF2 agree on the sign of the formation energy from the elements, and span 1.31 eV, or 40% of the largest. HSE06, screened hybrid, r²SCAN+rVV10 and rev-vdW-DF2 agree on its charge at mid-gap, though a level lies close to there. From the vacuum, the 4 functionals' (+2/+1) levels span 0.21 eV, or 11% of HSE06's gap. From the vacuum, the 4 functionals' (+1/0) levels span 0.32 eV, or 16% of HSE06's gap. From the vacuum, the 4 functionals' (0/-1) levels span 0.25 eV, or 13% of HSE06's gap.", "states": [{"charge": 2, "method": "HSE06", "net_spin_μB": 5, "structure": "One Mn lies 1.51 Å beyond the sheet's outer plane of atoms, in line with a site of Mo along the normal, with 3 Se at 2.49 Å and 1 Mo at 3.12 Å.", "largest_moments_μB": ["Mn 4.66", "Mo 0.09", "Se 0.05", "Se 0.05", "Se 0.05"], "Bader_charges_e": ["Mn +1.19"], "one_electron_levels_in_the_gap_eV": {"HSE06": ["0.87: up, empty, 49% on Mn, 26% on Mo, 25% on Se", "1.85: up, empty, 82% on Mo, 16% on Se", "1.46: down, empty, 43% on Mo, 31% on Se, 26% on Mn", "1.63 (×2): down, empty, 48% on Mn, 28% on Mo, 24% on Se", "1.70 (×2): down, empty, 39% on Mo, 37% on Mn, 24% on Se"], "r²SCAN+rVV10 with spin–orbit coupling": ["0.50: empty", "0.81: empty", "0.86: empty", "0.91: empty", "0.96: empty", "0.99: empty"]}, "charge_correction_eV": 3.25, "nearest_atoms": ["Mn 0.00 0.00 3.22", "Se 0.00 1.98 1.71", "Se 1.72 -0.99 1.71", "Se -1.72 -0.99 1.72", "Mo 0.00 0.00 0.10"], "next_states_found": [{"higher_by_eV": {"HSE06": 0.22}, "net_spin_μB": 5, "structure": "One Mn lies 1.56 Å beyond the sheet's outer plane of atoms, in a hollow, with 3 Se at 2.49 Å."}]}, {"charge": 1, "method": "HSE06", "net_spin_μB": 6, "structure": "One Mn lies 1.89 Å beyond the sheet's outer plane of atoms, in line with a site of Mo along the normal, with 3 Se at 2.71 Å and 1 Mo at 3.51 Å.", "largest_moments_μB": ["Mn 5.47", "Se 0.06", "Se 0.06", "Se 0.06"], "Bader_charges_e": ["Mn +0.80"], "one_electron_levels_in_the_gap_eV": {"HSE06": ["0.31: up, filled, 54% on Mn, 24% on Se, 21% on Mo", "1.81: down, empty, 53% on Mo, 31% on Se, 16% on Mn"], "r²SCAN+rVV10 with spin–orbit coupling": ["0.26: filled", "1.37: empty", "1.45 (×2): empty"]}, "charge_correction_eV": 0.82, "nearest_atoms": ["Mn 0.00 0.00 3.58", "Se 0.00 1.94 1.69", "Se 1.68 -0.97 1.69", "Se -1.68 -0.97 1.70", "Mo 0.00 0.00 0.07"], "next_states_found": [{"higher_by_eV": {"HSE06": 0.15}, "net_spin_μB": 6, "structure": "One Mn lies 1.99 Å beyond the sheet's outer plane of atoms, in a hollow, with 3 Se at 2.76 Å."}]}, {"charge": 0, "method": "HSE06", "net_spin_μB": 5, "structure": "One Mn lies 1.97 Å beyond the sheet's outer plane of atoms, in line with a site of Mo along the normal, with 3 Se at 2.74 Å.", "largest_moments_μB": ["Mn 5.39", "Mo -0.42"], "Bader_charges_e": ["Mn +0.65"], "one_electron_levels_in_the_gap_eV": {"HSE06": ["0.45: up, filled, 59% on Mn, 22% on Se, 18% on Mo", "1.45: down, filled, 58% on Mo, 28% on Se, 14% on Mn"], "r²SCAN+rVV10 with spin–orbit coupling": ["0.42: filled", "1.31: filled"]}, "nearest_atoms": ["Mn 0.00 0.00 3.65", "Se -1.68 -0.97 1.70", "Se 1.68 -0.96 1.70", "Se 0.00 1.94 1.70", "Mo 0.00 0.00 0.07"], "next_states_found": [{"higher_by_eV": {"HSE06": 0.09}, "net_spin_μB": 5, "structure": "One Mn lies 2.21 Å beyond the sheet's outer plane of atoms, in a hollow, with 3 Se at 2.90 Å."}, {"higher_by_eV": {"HSE06": 0.1}, "net_spin_μB": 7, "structure": "One Mn lies 1.80 Å beyond the sheet's outer plane of atoms, in line with a site of Mo along the normal, with 3 Se at 2.63 and 2.69 (×2) Å and 1 Mo at 3.42 Å."}]}, {"charge": -1, "method": "HSE06", "net_spin_μB": 6, "structure": "One Mn lies 1.81 Å beyond the sheet's outer plane of atoms, in line with a site of Mo along the normal, with 3 Se at 2.65 and 2.69 (×2) Å and 1 Mo at 3.42 Å.", "largest_moments_μB": ["Mn 5.41", "Mo 0.63", "Mo 0.63", "Mo -0.45", "Mo -0.35", "Mo -0.08", "Se 0.08"], "Bader_charges_e": ["Mn +0.64"], "one_electron_levels_in_the_gap_eV": {"HSE06": ["0.51: up, filled, 60% on Mn, 22% on Se, 18% on Mo", "1.15: up, filled, 69% on Mo, 31% on Se", "0.23: down, filled, 70% on Mo, 30% on Se", "1.45: down, filled, 64% on Mo, 27% on Se, 9% on Mn"], "r²SCAN+rVV10 with spin–orbit coupling": ["0.49: filled", "1.30 (×2): filled"]}, "charge_correction_eV": 0.7, "nearest_atoms": ["Mn 0.00 0.00 3.50", "Se -1.65 -0.95 1.66", "Se 1.76 -0.94 1.70", "Se 0.07 1.99 1.70", "Mo 0.07 0.04 0.08"], "next_states_found": [{"higher_by_eV": {"HSE06": 0.03}, "net_spin_μB": 4, "structure": "One Mn lies 1.84 Å beyond the sheet's outer plane of atoms, in line with a site of Mo along the normal, with 3 Se at 2.65 and 2.70 (×2) Å and 1 Mo at 3.45 Å. Its moments are opposed (a broken-symmetry state), so this isn't a true gap between multiplets."}]}], "lowest_neutral_shapes_of_the_search": [{"method": "r²SCAN+rVV10, roughly, in the small cell", "above_the_lowest_eV": 0.0, "net_spin_μB": 5, "structure": "One Mn lies 1.74 Å beyond the sheet's outer plane of atoms, in line with a site of Mo along the normal, with 3 Se at 2.61 Å and 1 Mo at 3.34 Å."}, {"method": "r²SCAN+rVV10, roughly, in the small cell", "above_the_lowest_eV": 0.13, "net_spin_μB": 5, "structure": "One Mn lies 1.99 Å beyond the sheet's outer plane of atoms, in a hollow, with 3 Se at 2.73 Å."}, {"method": "r²SCAN+rVV10, roughly, in the small cell", "above_the_lowest_eV": 0.34, "net_spin_μB": 3, "structure": "One Mn lies 1.15 Å beyond the sheet's outer plane of atoms, in line with a site of Mo along the normal, with 3 Se at 2.34 (×2) and 2.36 Å and 1 Mo at 2.73 Å."}, {"method": "r²SCAN+rVV10, roughly, in the small cell", "above_the_lowest_eV": 0.53, "net_spin_μB": 3, "structure": "One Mn lies 1.04 Å beyond the sheet's outer plane of atoms, in a hollow, with 3 Se at 2.29 Å and 3 Mo at 3.27 Å."}], "run_times": ["r²SCAN+rVV10 single point in our DFT code (48 atoms): 16 s on 4 vCPUs (AMD EPYC).", "r²SCAN+rVV10 rough relaxations of the search, up to eight in turn, in our DFT code, 20 runs (49 atoms): 275 to 7,095 s each on 4 vCPUs (AMD EPYC 9755).", "relaxations with a learned potential, and not DFT (49 atoms): 7 s on one shared H100.", "r²SCAN+rVV10 single point in our DFT code, 6 runs (108 to 109 atoms): 37 to 259 s each on 16 vCPUs (AMD EPYC, AMD EPYC 9755).", "r²SCAN+rVV10 relaxation in our DFT code, 16 runs (109 atoms): 191 to 1,162 s each on 16 vCPUs (AMD EPYC 9755, Intel Xeon 6975P-C).", "HSE06 single point in our DFT code (108 atoms): 18 s on one H200.", "HSE06 relaxation in our DFT code, 19 runs (109 atoms): 16 to 69 s each on one H100.", "HSE06 search for a lower electronic state in our DFT code, 5 runs (109 atoms): 45 to 86 s each on one H100.", "r²SCAN+rVV10 search for a lower electronic state in our DFT code, 4 runs (109 atoms): 442 to 610 s each on 16 vCPUs (AMD EPYC 9755).", "screened hybrid single point in our DFT code (108 atoms): 23 s on one H200.", "screened hybrid single point with a search for a lower electronic state in our DFT code, 4 runs (109 atoms): 88 to 130 s each on one H100.", "rev-vdW-DF2 single point in our DFT code (108 atoms): 30 s on 16 vCPUs (AMD EPYC).", "rev-vdW-DF2 relaxation with a search for a lower electronic state in our DFT code, 4 runs (109 atoms): 317 to 554 s each on 16 vCPUs (AMD EPYC 9755).", "r²SCAN+rVV10 spin–orbit single point in our DFT code (108 atoms): 14 s on one H200.", "r²SCAN+rVV10 spin–orbit single point with a search for a lower electronic state in our DFT code, 4 runs (109 atoms): 40 to 56 s each on one H100."]}